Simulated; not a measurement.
{"what": "the N 1s, O 1s and Hf 4f XPS lines at a defect", "defect": "a vacancy of Ti", "place": "in the electrode's outer plane at interface 1", "stack": "monoclinic HfO₂(010) between TiN(001) electrodes", "series": ["XPS lines: The electrode's outermost Ti site at interface 1, in a stack of monoclinic HfO₂(010) between TiN(001) electrodes, by what takes it", "XPS lines: A vacancy of Ti, in a stack of monoclinic HfO₂(010) between TiN(001) electrodes, by its depth"], "model": "The clean cell has 288 atoms and an area of 107 Å², with sides of 10.6 and 10.7 Å. It repeats the electrode and the oxide with no vacuum, so it's a shorted capacitor with two interfaces, whose outer planes of metal are 21.5 Å apart. The electrode is 5 atomic planes of rock-salt TiN(001). It's strained by +2.5% and −3.0% in the plane, to fit the oxide, which has r²SCAN's lattice. The oxide has its exact formula, with no further oxygen for the electrode. From interface 1 to 2, its planes of 8 cations have 12, 12, 16, 16, 16, 16, 13 and 11 O atoms before, between and after them. The electrode has drawn O outwards, so that the oxide's outer layers are rebuilt and have O vacancies of their own. The learned potential PET-MAD annealed its faces from 2200 K, with springs that kept the electrode whole and the layers from mixing. r²SCAN took the lowest of 3 such stacks, tried 14 local disturbances on it (none of the last round lowered it by over 0.06 eV), and relaxed its atoms and period. It is one model, and a real interface has many structures. ", "method": "XPS binding energies by ΔSCF in VASP 6.6.1, with plane waves to 420 eV and PAW potentials, in the meta-GGA r²SCAN, the meta-GGA LAK and the GGA PBEsol, each self-consistent. A binding energy is the total energy with one core electron taken from one atom, less the ground state's, with the atoms held. The valence electrons relax about the hole. The hole is spherical and has no spin, and the other core electrons are frozen, so there are no multiplets, spin–orbit splittings, satellites or widths. The structures were relaxed beforehand in our DFT code's r²SCAN. The runs have the one k-point (¼, ¼, 0), 0.2 eV of Gaussian smearing and no spin. The electron goes to the Fermi level, so the cell stays neutral. The hole's periodic images are removed by this study's own model of a Gaussian charge between grounded plates, with the oxide's calculated optical permittivity. The metal's electrons screen the hole, partly on its own atom, whose gain is counted in the bands within about 1 eV of the Fermi level. Holes are made only in the metal and within about 5.5 Å of it, since in so small a cell a further one and its images can pull the oxide's conduction band down to the Fermi level. The defect has the lowest form that a search found near its site, from starts that were built by rule or proposed by learned potentials. It's named as it was built, and its bonds show what it became. Only a few of the added and near atoms have a hole. Most near ones were picked for a bond to an added atom or for the largest change of their potential in our DFT code, so they aren't typical. The Fermi level sets its charge. Its own images are removed by that model too, with the static permittivity and a charge that is fitted to the far atoms' levels. The PAW files are Hf_sv_GW, N, O and Ti_sv. Where mixing didn't settle, a run went on by direct minimisation, and any error from FEXCP is that first try's.", "known_errors": "Against measurements, this study's HSE06 values (r²SCAN's at metals) were off on average by 0.32 eV (28.4%) in 55 shifts of atoms at interfaces or defects (with the right sign in 50 of the 51 of 0.3 eV or more), 0.33 eV (12.1%) in 16 shifts between layers (with the right sign in 16 of the 16 of 0.3 eV or more) and 0.42 eV (42% of a typical shift of 1 eV) in 38 lines counted from another element's or from a metal's Fermi level. Our marks are 25% with nine right signs in ten for each of the first two groups, and 0.5 eV for the third. By those, the first misses. Without GeO₂'s values, whose miss led us to change Ge's PAW file, the first group was 0.29 eV (26.6%) off, and the first misses. 49 more measured values have no calculated one. A measured peak's assignment to a bonding is itself often inferred, and some were measured on another shell, as Ga's and Ge's 3d. Of the shifts in the first two groups, O's 12 were 0.50 eV (32.1%) off. As a test of the frozen core, HSE06's shifts between gas molecules were set against all-electron ΔSCF in PySCF: N 1s was, on average over 5 shifts, 0.07 eV (2%) off; O 1s was, on average over 15 shifts, 0.02 eV (1%) off; Hf 4f was, on average over 3 shifts, 0.29 eV (21%) too large. The oxide's binding energies include this model's interface dipole, and are probably too high: against 18 measurements, such stacks' barriers for electrons in our DFT code's HSE06 were 0.8 eV off on average (25%) with oxidised interfaces and 1.3 eV (42%) with stoichiometric ones, mostly too low. In r²SCAN, in two stacks on Ru, a 4 × 4 mesh of k-points lowered the metal's line by 0.12 to 0.13 eV, which can be most of a metal atom's shift, and six of the oxide's by up to 0.06 eV (6% of a shift of 1 eV). In four stacks, twice the area moved eight of the oxide's lines by −0.07 to +0.12 eV. It raised most those whose hole draws part of an electron into the oxide, as happens where the barrier is low. ", "notes": ["The electrode has drawn O outwards, so that the oxide's outer layers are rebuilt and have O vacancies of their own. ", "No value is given where the hole and its periodic images pull an empty level of the oxide down to the Fermi level, and so draw electrons from the metal, which sudden photoemission need not do. That is so in r²SCAN, LAK and PBEsol for Hf254 in the clean stack, Hf156 in the clean stack, Hf253 in the clean stack, Hf155 in the clean stack and Hf155 with the defect."], "conventions": "A shift is positive where the binding energy is higher, and counts from a layer's mean line in the clean stack: N 1s from that of the electrode and O 1s and Hf 4f from that of the monoclinic HfO₂(010). A mean line is that of the layer's regular inner atoms, with their mean initial state and the mean screening of up to three of them. In the oxide they are those 3 to 5.5 Å from the metal, which screens them more than it would a thick film, and so unevenly that this zero is uncertain by a few tenths of an eV. A shift's initial-state part is that of the core's Kohn–Sham level in the ground state, and its final-state part is the rest, which comes from how the hole is screened. Each binding energy is calculated as a difference from the same line in a gas, and put on an absolute scale by the measured N 1s at 405.56 eV in NH₃ (as given in Huang, J. Chem. Theory Comput., 20, 7990, 2024) and O 1s at 539.9 eV in H₂O (as given in Huang, J. Chem. Theory Comput., 20, 7990, 2024). A shift uses no measured value. Bader charges are our DFT code's, in r²SCAN, without the hole. Atoms keep their numbers in the clean stack. A depth counts from the plane that divides two layers, which an interface's own atoms can lie on either side of. Added atoms follow the last. A change is an atom's binding energy with the defect, less its own in the clean stack. Places in Å count from the defect's centre, with z across the layers.", "mean_lines_of_the_clean_stack": [{"line": "N 1s", "layer": "electrode", "inner_atoms": 12, "of_which_a_hole_counts_in_the_mean": 1, "shift_eV": "the zero", "N 1s binding energy from the Fermi level, eV": {"r²SCAN": 397.03, "LAK": 396.97, "PBEsol": 397.26}, "standard_deviation_of_their_initial_state_shifts_in_PBEsol_eV": 0.03}, {"line": "Hf 4f", "layer": "monoclinic HfO₂(010)", "inner_atoms": 9, "of_which_a_hole_counts_in_the_mean": 0, "shift_eV": "the zero", "standard_deviation_of_their_initial_state_shifts_in_PBEsol_eV": 0.33}, {"line": "O 1s", "layer": "monoclinic HfO₂(010)", "inner_atoms": 25, "of_which_a_hole_counts_in_the_mean": 3, "shift_eV": "the zero", "O 1s binding energy from the Fermi level, eV": {"r²SCAN": 531.34, "LAK": 531.37, "PBEsol": 531.31}, "standard_deviation_of_their_initial_state_shifts_in_PBEsol_eV": 0.31, "part of the line that is screening by the other layers, in the continuum model, eV": -0.27}], "the_same_atoms_in_the_clean_stack": [{"atom": "N109", "place": "in the electrode's outer plane at interface 1", "bonds_angstrom": {"Ti103": 2.036, "Ti113": 2.071, "Ti120": 2.088, "Ti114": 2.12, "Ti94": 2.132}, "bader_charge": -1.71, "N 1s shift, eV": {"r²SCAN": -0.36, "LAK": -0.36, "PBEsol": -0.35}, "parts_of_PBEsol's_shift_eV": {"initial_state": -0.3, "final_state": -0.05}, "N 1s binding energy from the Fermi level, eV": {"r²SCAN": 396.68, "LAK": 396.61, "PBEsol": 396.91}}, {"atom": "O123", "place": "2.2 Å into the monoclinic HfO₂(010) from the electrode's outer plane at interface 1", "bonds_angstrom": {"Ti113": 2.05, "Hf129": 2.053, "Hf136": 2.162}, "bond_angles_degrees": [104, 111, 118], "bader_charge": -1.32, "O 1s shift, eV": {"r²SCAN": -1.01, "LAK": -1.01, "PBEsol": -0.96}, "parts_of_PBEsol's_shift_eV": {"initial_state": -0.64, "final_state": -0.32}, "O 1s binding energy from the Fermi level, eV": {"r²SCAN": 530.33, "LAK": 530.35, "PBEsol": 530.36}, "its_gain_of_electrons_with_the_hole_in_r²SCAN": -0.01}, {"atom": "Hf155", "place": "5.4 Å into the monoclinic HfO₂(010) from the electrode's outer plane at interface 1", "bonds_angstrom": {"O151": 2.062, "O145": 2.066, "O171": 2.083, "O141": 2.089, "O163": 2.101, "O167": 2.16}, "bader_charge": 2.7}], "with_the_defect": [{"place": "in the electrode's outer plane at interface 1", "new_bonds_angstrom": {"O123–Hf155": 2.25}, "broken_bonds_angstrom": {"Hf129–O141": 2.9}, "atoms_with_a_hole": [{"atom": "N109", "which": "2.2 Å from the defect's centre", "place": "in the electrode's outer plane at interface 1", "bonds_angstrom": {"Ti103": 1.951, "Ti120": 1.994, "Ti94": 2.047, "Ti114": 2.124}, "bader_charge": -1.55, "N 1s shift, eV": {"r²SCAN": -1.02, "LAK": -1.04, "PBEsol": -1.02}, "parts_of_PBEsol's_shift_eV": {"initial_state": -0.91, "final_state": -0.11}, "N 1s binding energy from the Fermi level, eV": {"r²SCAN": 396.01, "LAK": 395.93, "PBEsol": 396.24}, "change_eV": {"r²SCAN": -0.67, "LAK": -0.68, "PBEsol": -0.66}, "parts_of_PBEsol's_change_eV": {"initial_state": -0.61, "final_state": -0.05}}, {"atom": "O123", "which": "2.8 Å from the defect's centre", "place": "3.0 Å into the monoclinic HfO₂(010) from the electrode's outer plane at interface 1", "bonds_angstrom": {"Hf129": 2.009, "Hf136": 2.13, "Hf155": 2.253}, "bond_angles_degrees": [92, 101, 108], "bader_charge": -1.29, "O 1s shift, eV": {"r²SCAN": -1.09, "LAK": -1.09, "PBEsol": -1.03}, "parts_of_PBEsol's_shift_eV": {"initial_state": -1.01, "final_state": -0.02}, "O 1s binding energy from the Fermi level, eV": {"r²SCAN": 530.25, "LAK": 530.28, "PBEsol": 530.28}, "its_gain_of_electrons_with_the_hole_in_r²SCAN": 0.0, "change_eV": {"r²SCAN": -0.07, "LAK": -0.08, "PBEsol": -0.08}, "parts_of_PBEsol's_change_eV": {"initial_state": -0.38, "final_state": 0.3}}, {"atom": "Hf155", "which": "5.1 Å from the defect's centre", "place": "5.2 Å into the monoclinic HfO₂(010) from the electrode's outer plane at interface 1", "bonds_angstrom": {"O141": 2.064, "O151": 2.086, "O145": 2.136, "O163": 2.184, "O171": 2.219, "O123": 2.253, "O167": 2.306}, "bader_charge": 2.71}], "near_atoms_angstrom": {"N102": [-2.04, 0.45, -0.17], "N109": [-0.18, -2.2, -0.24], "N101": [0.38, 2.2, -0.02], "N108": [2.24, -0.43, -0.22], "N81": [0.1, 0.03, -2.36], "Ti114": [-2.2, -1.53, -0.2], "Ti112": [2.31, 1.54, -0.18], "O123": [-0.3, 0.12, 2.8], "Ti105": [-1.64, 2.4, -0.19], "Ti120": [1.81, -2.3, -0.18], "Ti87": [-1.89, 0.42, -2.26], "Ti94": [-0.2, -1.99, -2.27], "Ti86": [0.4, 2.06, -2.23], "Ti93": [2.09, -0.36, -2.27], "Hf129": [0.16, 2.06, 2.58], "O128": [-2.26, -1.79, 1.79], "O126": [-1.78, 2.19, 1.9], "Hf155": [-0.23, -0.08, 5.05]}, "PBEsol's initial-state changes of the near atoms' lines, with no hole, eV": {"N102 1s": -0.52, "N109 1s": -0.61, "N101 1s": -0.51, "N108 1s": -0.6, "N81 1s": -0.43, "Ti114 2p": 0.15, "Ti112 2p": 0.08, "O123 1s": -0.38, "Ti105 2p": -0.01, "Ti120 2p": 0.1, "Ti87 2p": -0.02, "Ti94 2p": 0.06, "Ti86 2p": 0.03, "Ti93 2p": 0.0, "Hf129 4f": -0.18, "O128 1s": -0.16, "O126 1s": 0.04}}], "agreement_of_the_functionals_on_the_changes": {"margin": 0.1, "all methods": {"on_each_atom's_sign": {"agree": 1, "disagree": 0, "too_close_to_tell": 1}, "on_each_pair's_order": {"agree": 1, "disagree": 0}}, "LAK against r²SCAN": {"on_each_atom's_sign": {"agree": 1, "disagree": 0, "too_close_to_tell": 1}, "on_each_pair's_order": {"agree": 1, "disagree": 0}, "mean_difference": -0.01, "mean_absolute_difference_as_percent_of_the_mean_size": 2.7, "mean_absolute_difference_in_changes_between_atoms_as_percent_of_their_mean_size": 0.0}, "PBEsol against r²SCAN": {"on_each_atom's_sign": {"agree": 1, "disagree": 0, "too_close_to_tell": 1}, "on_each_pair's_order": {"agree": 1, "disagree": 0}, "mean_difference": 0.0, "mean_absolute_difference_as_percent_of_the_mean_size": 2.7, "mean_absolute_difference_in_changes_between_atoms_as_percent_of_their_mean_size": 3.3}}, "median minutes for one hole on 32 CPUs, with each functional starting from the last one's orbitals": {"PBEsol": 15.7, "r²SCAN": 12.5, "LAK": 29.0}, "run_times": ["single points of the ground state in VASP, in PBEsol, then r²SCAN, then LAK, 2 runs (287 to 288 atoms): 1,849 to 6,211 s each on 32 vCPUs (AMD EPYC).", "single points with a core hole in VASP, in PBEsol, then r²SCAN, then LAK, 13 runs (287 to 288 atoms): 1,803 to 11,278 s each on 32 vCPUs (AMD EPYC, Intel Xeon)."]}